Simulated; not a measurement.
{"formula": "AgIO3", "space_group": "Pbca", "property": "the gap and the moments in a hybrid functional", "method": {"name": "a hybrid functional, starting from the crystal as relaxed in r²SCAN+rVV10", "program": "dft", "settings": {"hybrid": "B3LYP"}, "run_in": "B3LYP", "as_run": ["The DFT code calculated the crystal as relaxed in r²SCAN+rVV10, with no atom moved, in B3LYP, which has 20% exact exchange at every range, with parameters fitted to molecules."], "in_general": "Bands and any moments are made self-consistent in the hybrid from the ground state's magnetic order, with atoms held and without spin–orbit coupling. The less a crystal screens, the more exact exchange it needs. In our tests against 125 nonmagnetic solids' measured gaps, HSE06 was mostly nearer where PBE0 gave under 5 eV, which averaged 0.5 too wide. PBE0 was nearer above. Beyond 6.5 eV both fell short. The DFT code gives the levels and the moments, and our own scripts find the band edges among them."}, "notes": ["The DFT code calculated the crystal as relaxed in r²SCAN+rVV10, with no atom moved, in B3LYP, which has 20% exact exchange at every range, with parameters fitted to molecules."], "values": {"band_gap_by_B3LYP_in_eV": 4.16}, "structure": {"cell": {"a": 5.367, "b": 7.411, "c": 15.127}, "sites": [["Ag", "8c", 0.2399, 0.1543, 0.2109], ["I", "8c", 0.2243, 0.5969, 0.9189], ["O", "8c", 0.0133, 0.7099, 0.4137], ["O", "8c", 0.0164, 0.5778, 0.0878], ["O", "8c", 0.1719, 0.0968, 0.8037]], "relaxed_in": "r²SCAN+rVV10", "starting_structure": "a calculated one from the Materials Project"}, "notes_on_the_results": {"notes": ["Band gap (B3LYP): 4.16 eV, indirect, from a point near k = (0, 0.33, 0) to Γ. At their nearest, the two edges' k-points lie 0.28 Å⁻¹ apart. The least direct gap is 4.21 eV, at Γ. r²SCAN+rVV10's own gap is 2.68 eV, and its least direct gap is 2.70 eV. Here k is in the reciprocal axes of the conventional cell."]}, "run_times": {"this_calculation": ["B3LYP single point with band energies (40 atoms, 18 k-points, bands at 7 k-points): 2.1 min on 32 vCPUs (Intel Xeon)."]}}